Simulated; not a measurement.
{"formula": "CuIn3P2Te2", "space_group": "P-4m2", "property": "orbital make-up of the electronic states", "method": {"name": "r²SCAN+rVV10, with Löwdin's projections of the states", "program": "our DFT code", "known_error": "In our tests on 61 crystals, our DFT code and VASP agreed within 0.05 eV on a centre and 1 point on a share nine times in ten, but another choice of orbitals often changes a share by 10 to 60% of itself, and typically moves a centre by 0.1 eV, or by 0.3 for an early metal's d and 0.7 for a metal's p."}, "notes": ["Our DFT code projects the states on free atoms' orbitals, made orthogonal by Löwdin's method, and our own script averages over energy, so counts and shares are approximate.", "A shell's centre is the mean energy of the middle 80% of its filled states, over all its element's atoms, and its marks are the means around their 10% and 90% points. Its count includes its share of the bonds, so a formally empty shell has one too.", "The shares of the highest filled and the lowest empty state are means over any states that are degenerate with them. Those within 0.3 eV can differ, since a flatter band nearby can outweigh that state.", "The rest of the states lies in shells that aren't named, such as most elements' outer s, or in no orbital, as between the atoms. Most metals' empty p shells aren't projected on, so their neighbours' counts and shares take in part of that weight.", "These states are calculated without spin–orbit coupling, which would split In 5p and Te 5p, and could mix or swap the make-up of the band edges.", "The remaining notes are on the crystal's structure and ground state.", "The ground state's two gaps alone don't show whether spin–orbit coupling has inverted the bands.", "r²SCAN+rVV10 puts Cu's and Ag's filled d levels too high, so such a compound's gap is typically 0.6 to 1.1 eV too narrow, and can close.", "With spin–orbit coupling a gap in r²SCAN+rVV10 is usually too narrow, unless the bands are inverted, so it needn't be nearer the real one than the gap without."], "caution": "Some of these results are doubtful; see the notes after them.", "structure": {"cell": {"a": 4.264, "c": 12.131}, "sites": [["Cu", "1a", 0, 0, 0], ["In", "1d", 0, 0, 0.5], ["In", "2f", 0.5, 0.5, 0.2638], ["P", "2g", 0, 0.5, 0.3816], ["Te", "2g", 0, 0.5, 0.8846]], "relaxed_in": "r²SCAN+rVV10", "starting_structure": "a calculated one, made by putting other elements into a structure from the Materials Project or the Crystallography Open Database and relaxing it with the learned potential PET-OMat"}, "values": {"filled_shells": {"Cu 3d": {"electrons_per_atom": 9.8, "centre_eV": -2.2, "lower_mark_eV": -3.4, "upper_mark_eV": -1.0}, "In 5s": {"electrons_per_atom": 1.1, "centre_eV": -6.68, "lower_mark_eV": -11.6, "upper_mark_eV": -3.7}, "In 5p": {"electrons_per_atom": 1.7, "centre_eV": null, "lower_mark_eV": null, "upper_mark_eV": -1.9}, "P 3p": {"electrons_per_atom": 3.8, "centre_eV": -3.44, "lower_mark_eV": -6.3, "upper_mark_eV": -1.7}, "Te 5s": {"electrons_per_atom": 1.7, "centre_eV": -11.62, "lower_mark_eV": -12.3, "upper_mark_eV": -7.9}, "Te 5p": {"electrons_per_atom": 4.5, "centre_eV": -3.15, "lower_mark_eV": -5.6, "upper_mark_eV": -0.9}}, "shares_within_0.3_eV_of_the_valence_band_top_percent": {"Te 5p": 52, "Cu 3d": 31, "P 3p": 9, "In 5p": 5, "the rest": 3}, "shares_within_0.3_eV_of_the_conduction_band_bottom_percent": {"In 5s": 39, "Te 5p": 15, "Te 5s": 7, "P 3p": 4, "In 5p": 4, "Cu 3d": 3, "the rest": 28}, "shares_of_the_highest_filled_state_percent": {"Te 5p": 54, "Cu 3d": 28, "P 3p": 12, "In 5p": 4, "the rest": 2}, "shares_of_the_lowest_empty_state_percent": {"In 5s": 45, "Te 5p": 10, "Te 5s": 9, "In 5p": 2, "Cu 3d": 2, "the rest": 32}}, "ground_state": {"method": "r²SCAN+rVV10", "program": "our DFT code", "energy_above_hull_meV_per_atom": 12, "magnetic_order": "none"}, "notes_on_the_results": {"notes": ["Part of In 5p lies far down, among the s bands, which pull its lower mark down to −11.4 eV, and can pull its centre too, which comes out at −5.03 eV, so neither is given as a value.", "Energies are from the valence-band top, and states are counted down to −12 eV, or −17 for In 5s, In 5p, P 3p, Te 5s and Te 5p. A shell may have gaps between its marks, so its centre is a mean and needn't be a level. Weight in a distant band can pull a mark far out, and the centre too.", "At the conduction-band bottom the band is so light that few k-points lie near it, so the shares within 0.3 eV of it may be off by 10 points."]}, "run_times": {"this_property": ["Our DFT code, r²SCAN+rVV10 single point with density of states (8 atoms, 147 k-points, 845-point k-mesh for the density of states): 19 s on 16 vCPUs (Intel Xeon)."]}}